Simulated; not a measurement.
{"formula": "KIF2", "space_group": "R-3m", "property": "refractive index and optical absorption", "method": {"name": "r²SCAN by independent particles, moved to HSE06's gap, without excitons, local fields, phonons or spin–orbit coupling", "program": "dft", "known_error": "In our tests on 54 crystals with direct gaps over 1.2 eV, it missed the refractive index measured below the gap by 3% on average, while Abbe numbers were about a quarter too high, and absorption near the edge was often only half the measured."}, "notes": ["Local fields, which are strong in a molecule or a molecular ion, would lower the index most along its bonds, and can halve the birefringence. If p, d or f levels of I form a band edge, spin–orbit coupling mixes them, which can brighten a weak or forbidden transition, though not one that parity forbids, and can shrink the spread between polarisations.", "The onsets share the error of HSE06's gap. In our tests on 150 semiconductors to which it gave 1 to 4 eV, HSE06 missed the measured gap by 0.3 eV on average, and was up to about 1 eV too narrow in ionic ones.", "Coordinates of k are in the reciprocal axes of the conventional cell.", "The remaining notes are on the crystal's structure and ground state.", "The gap of a halide in r²SCAN is typically 25 to 35% too narrow, by our tests.", "With spin–orbit coupling a gap in r²SCAN is usually too narrow, so it needn't be nearer the real one than the gap without."], "caution": "Some of these results are doubtful; see the notes after them.", "values": {"refractive_index_at_long_wavelengths": 1.6, "electronic_permittivity": 2.56, "refractive_index_at_589_nm": 1.62, "refractive_index_at_589_nm_by_polarisation": {"across c": 1.53, "along c": 1.8}, "birefringence_at_long_wavelengths": 0.248, "birefringence_at_589_nm": 0.267, "abbe_number": 35, "onset_of_direct_absorption_at_1_per_μm_eV": 6.06, "onset_above_band_gap_eV": 2.99, "onset_of_direct_absorption_at_10_per_μm_eV": 6.45, "direct_absorption_at_589_nm_per_μm": 0, "efficiency_of_an_ideal_solar_cell_0.5_μm_thick_by_direct_absorption_percent": 0.0}, "structure": {"cell": {"a": 4.422, "c": 18.286}, "sites": [["K", "3a", 0, 0, 0], ["I", "3b", 0, 0, 0.5], ["F", "6c", 0, 0, 0.3844]], "relaxed_in": "r²SCAN", "starting_structure": "a calculated one from the Open Quantum Materials Database"}, "ground_state": {"method": "r²SCAN", "program": "dft", "energy_above_hull_meV_per_atom": 24, "magnetic_order": "none"}, "notes_on_the_results": {"notes": ["Every transition is moved up by 0.93 eV, which makes the least direct gap 3.11 eV, as in HSE06. The band gap in HSE06 is 3.07 eV, and without phonons nothing is absorbed between the two.", "The transition across r²SCAN's least direct gap, at the zone-boundary point k = (0, 0, 1.5), is forbidden or nearly so: its Kane energy 2|p|²/m is under 0.01 eV. No transition at that point up to 3.0 eV higher has a mean Kane energy of 1 eV.", "Direct absorption that is under 1 per μm, but can still matter in a thick piece, begins at the least direct gap of 3.11 eV.", "Some polarisation reaches 1 per μm at 6.03 eV, and at 6.36 eV all of them do, a spread of 0.32 eV. By axis, it is first reached at 6.03 eV across c and 6.36 eV along c.", "Up to 10 eV, the mean ε₂, smoothed by 0.1 eV, has peaks of 11 at 7.5 eV and 2.9 at 9.5 eV.", "Sunlight (AM1.5G) offers 1.5 mA/cm² above the band gap of 3.07 eV, of which a film 500 nm thick on a mirror, with no reflection at its front, absorbs 0.0. With only the radiative loss of a perfect absorber with that gap, a film's efficiency would be 0.0%.", "Spin–orbit coupling, which is left out, narrows the least direct gap by 0.30 eV, and may move the onsets by as much. A solar cell's efficiency could be far from this one."]}, "run_times": {"this_property": ["HSE06 single point with band energies (4 atoms, 108 k-points, bands at 2 k-points): 11 s on 16 vCPUs (Intel Xeon).", "r²SCAN single point with independent-particle optics (4 atoms, 196 k-points, 40 bands, k·p interpolation between the k-points): 1.9 min on 4 vCPUs (Intel Xeon).", "r²SCAN single point with independent-particle optics (4 atoms, 196 k-points, 1 k-point for the optics, 8 empty bands): 9 s on 4 vCPUs (Intel Xeon).", "Together these used 11 vCPU-minutes."]}}